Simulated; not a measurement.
{"formula": "Mg9InBi2", "space_group": "P4/mmm", "property": "surface energy and work function", "of": {"face": "(0 0 1)", "terminations": ["2 Mg, with MgIn at 2.13 Å beneath it as cut", "MgBi, with 2 Mg at 2.32 Å beneath it as cut"]}, "method": {"name": "r²SCAN on a slab", "program": "dft", "known_error": "In our r²SCAN tests, work functions were 0.2 eV too low on average and up to 0.7 (37 faces of 16 crystals), and five elements' mean surface energies within 21% of measurement; compounds' are untested."}, "notes": ["The surface stress is rough: in our test on one face of a metal, it went from 0.8 to 1.9 N/m with the mesh and the thickness.", "The cut breaks 19.6 Mg–Bi (3.30 Å) and 19.6 Mg–Mg (3.26 Å) bonds per nm², for the two new faces together.", "The slab's two sides differ, so its energy and stress are their means, and any pair of numbers is in the order of the terminations.", "The slab is bare and stoichiometric. A learned potential (PET-OMat) chose its cut and starting positions, from which r²SCAN relaxed it, with its middle held. A reconstruction may have been missed, and no other thickness was tried.", "The values leave out spin–orbit coupling."], "structure": {"cell": {"a": 4.52, "c": 13.668}, "sites": [["Mg", "1a", 0, 0, 0], ["Mg", "2e", 0, 0.5, 0.5], ["Mg", "2g", 0, 0, 0.3282], ["Mg", "4i", 0, 0.5, 0.1562], ["In", "1c", 0.5, 0.5, 0], ["Bi", "2h", 0.5, 0.5, 0.3323]], "relaxed_in": "r²SCAN", "starting_structure": "a calculated one from the Alexandria database", "slab": {"atoms": 12, "thickness_A": 13.7, "surface_cell": {"a": 4.52, "b": 4.52, "gamma": 90.0}}}, "values": {"mean_surface_energy_J_per_m2": 0.53, "work_function_eV": [3.78, 3.69], "mean_tensile_surface_stress_averaged_over_directions_N_per_m": 1.2, "outer_atoms_move_out_from_slab_middle_A": [{"Mg": 0.02}, {"Bi": -0.04, "Mg": -0.11}]}, "ground_state": {"method": "r²SCAN", "program": "dft", "energy_above_hull_meV_per_atom": 53, "magnetic_order": "none"}, "notes_on_the_results": {"notes": ["Another cut of this face gives 0.58 J/m², as the mean of its two sides."]}, "run_times": {"this_property": ["The learned potential PET-OMat, first guess at the structure, which DFT may not use (12 atoms): 7 s on 4 vCPUs (Intel Xeon).", "The learned potential PET-OMat, screening and relaxations of candidate slabs, 3 runs (at most 112 atoms): from 40 s (1 face) to 3.7 min (13 faces) on 16 vCPUs (AMD EPYC), summing to 5.2 min.", "r²SCAN relaxation in a fixed cell, 4 runs (cell with vacuum): from 6 s (12 atoms, 64 k-points, 4 steps) to 68 s (36 atoms, 24 k-points, 4 steps) on 16 vCPUs, summing to 2.2 min.", "r²SCAN single point, 5 runs: from 8 s (12 atoms, 720 k-points) to 2.1 min (12 atoms, 900 k-points) on 16 vCPUs, summing to 4.1 min.", "r²SCAN single point, 2 runs (12 atoms, 144 k-points, cell with vacuum): 37 to 60 s each on 4 vCPUs (Intel Xeon).", "Together these used 3.2 vCPU-hours.", "These runs were for 4 cuts of its faces together."]}}